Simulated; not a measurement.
{"formula": "CsK2Au3Bi2", "space_group": "R-3m", "property": "refractive index and optical absorption", "method": {"name": "r²SCAN with spin–orbit coupling, by independent particles, with the shift that would give HSE06's gap without the coupling, and without excitons, local fields or phonons", "program": "dft", "known_error": "In our tests it missed 15 measured gaps of compounds of Tl, Pb or Bi by 0.4 eV on average, mostly too low, and eight refractive indices were 4% too high."}, "notes": ["Each transition is smeared by 0.1 eV, which limits how well an onset is placed.", "The remaining notes are on the crystal's structure and ground state.", "The ground state's two gaps alone don't show whether spin–orbit coupling has inverted the bands.", "Without spin–orbit coupling, the gap in r²SCAN+rVV10 of a compound of Pb, Bi or Po can be far wider than the real one, as it is in PbTe and Bi₂Te₃.", "With spin–orbit coupling a gap in r²SCAN+rVV10 is usually too narrow, unless the bands are inverted, so it needn't be nearer the real one than the gap without."], "values": {"refractive_index_at_long_wavelengths": 3.37, "electronic_permittivity": 11.4, "refractive_index_at_589_nm": 4.17, "refractive_index_at_589_nm_by_polarisation": {"across c": 4.26, "along c": 3.98}, "birefringence_at_long_wavelengths": 0.017, "birefringence_at_589_nm": 0.274, "abbe_number": null, "onset_of_direct_absorption_at_1_per_μm_eV": 1.07, "onset_above_band_gap_eV": 0.13, "onset_of_direct_absorption_at_10_per_μm_eV": 1.62, "direct_absorption_at_589_nm_per_μm": 37, "efficiency_of_an_ideal_solar_cell_0.5_μm_thick_by_direct_absorption_percent": 26.7}, "structure": {"cell": {"a": 6.317, "c": 22.154}, "sites": [["Cs", "3a", 0, 0, 0], ["K", "6c", 0, 0, 0.4233], ["Au", "9d", 0.5, 0, 0.5], ["Bi", "6c", 0, 0, 0.26]], "relaxed_in": "r²SCAN+rVV10", "starting_structure": "a calculated one from the Open Quantum Materials Database"}, "ground_state": {"method": "r²SCAN+rVV10", "program": "dft", "energy_above_hull_meV_per_atom": 0, "magnetic_order": "none"}, "notes_on_the_results": {"notes": ["Every transition is moved up by 0.22 eV, which without the coupling would make the least direct gap 1.39 eV, as in HSE06. The coupling narrows r²SCAN's least direct gap by 0.41 eV, to 0.76 eV, which the shift makes 0.98 eV. It narrows r²SCAN's band gap by 0.26 eV, and the same change turns the 1.20 eV in HSE06 into 0.94 eV.", "Some polarisation reaches 1 per μm at 1.03 eV, and at 1.39 eV all of them do, a spread of 0.36 eV. By axis, it is first reached at 1.03 eV across c and 1.39 eV along c.", "Up to 8 eV, the mean ε₂, smoothed by 0.1 eV, has a peak of 18 at 2.5 eV.", "Light of 589 nm lies above the direct gap, so the index there is the real part of a complex one, which we haven't tested and which can change fast with the wavelength. The mean index doesn't rise from 656 nm to 486, where it is 4.34 and 3.49, so it has no Abbe number.", "Sunlight (AM1.5G) offers 51.5 mA/cm² above the band gap of 0.94 eV, of which a film 500 nm thick on a mirror, with no reflection at its front, absorbs 44.8. With only the radiative loss of a perfect absorber with that gap, a film's efficiency would be 26.7%.", "Without the coupling, by the same functional and shift, absorption would reach 1 per μm at 1.39 eV, which is 0.19 eV above its band gap of 1.20 eV; at 589 nm the absorption would be 35 per μm and the index 4.32; a film's efficiency would be 27.0%."]}, "run_times": {"this_property": ["r²SCAN single point, 2 runs (8 atoms): 7 s (49 k-points) and 18 s (196 k-points) on 4 vCPUs (Intel Xeon).", "r²SCAN single point with band energies, 2 runs (8 atoms, 49 k-points): 16 s (bands at 36 k-points) and 24 s (bands at 49 k-points) on 4 vCPUs (Intel Xeon).", "HSE06 single point with band energies (8 atoms, 108 k-points, bands at 3 k-points): 23 s on 16 vCPUs (AMD EPYC).", "r²SCAN+SOC single point with band energies (8 atoms, 49 k-points, with a search for the band edges over many further k-points): 14 s on 16 vCPUs (Intel Xeon).", "r²SCAN+SOC single point with independent-particle optics (8 atoms, 196 k-points, 5,292-point k-mesh for the optics, 204 bands): 13 min on 16 vCPUs (Intel Xeon).", "r²SCAN single point with independent-particle optics (8 atoms, 196 k-points, 5,292-point k-mesh for the optics, 102 bands): 31 s on 16 vCPUs (AMD EPYC).", "r²SCAN single point with independent-particle optics (8 atoms, 108 k-points, 102 bands, k·p interpolation between the k-points): 54 s on 4 vCPUs (Intel Xeon).", "Together these used 3.8 vCPU-hours."]}}